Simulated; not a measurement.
{"formula": "SrCaAg2Sb2", "space_group": "P-3m1", "property": "refractive index and optical absorption", "method": {"name": "r²SCAN+rVV10 by independent particles, moved to HSE06's gap, without excitons, local fields, phonons or spin–orbit coupling", "program": "dft", "known_error": "In our tests on 54 crystals with direct gaps over 1.2 eV, it missed the refractive index measured below the gap by 3% on average, while Abbe numbers were about a quarter too high, and absorption near the edge was often only half the measured."}, "notes": ["If p, d or f levels of Sb form a band edge, spin–orbit coupling mixes them, which can brighten a weak or forbidden transition, though not one that parity forbids, and can shrink the spread between polarisations.", "The onsets share the error of HSE06's gap. In our tests on 80 compounds of Cu or Ag, HSE06 missed the measured gap by 0.35 eV on average, and was usually too narrow."], "caution": "Some of these results are doubtful; see the notes after them.", "structure": {"cell": {"a": 4.729, "c": 8.226}, "sites": [["Sr", "1a", 0, 0, 0], ["Ca", "1b", 0, 0, 0.5], ["Ag", "2d", "1/3", "2/3", 0.2777], ["Sb", "2d", "1/3", "2/3", 0.7419]], "relaxed_in": "r²SCAN+rVV10", "starting_structure": "a calculated one from the Alexandria database"}, "values": {"refractive_index_at_long_wavelengths": 3.55, "electronic_permittivity": 12.6, "refractive_index_at_589_nm": 4.67, "refractive_index_at_589_nm_by_polarisation": {"across c": 4.65, "along c": 4.76}, "birefringence_at_long_wavelengths": 0.411, "birefringence_at_589_nm": 0.113, "abbe_number": null, "onset_of_direct_absorption_at_1_per_μm_eV": 1.09, "onset_above_band_gap_eV": 0.79, "onset_of_direct_absorption_at_10_per_μm_eV": 1.93, "direct_absorption_at_589_nm_per_μm": 15, "efficiency_of_an_ideal_solar_cell_0.5_μm_thick_by_direct_absorption_percent": 2.8}, "ground_state": {"method": "r²SCAN+rVV10", "program": "dft", "energy_above_hull_meV_per_atom": 10, "magnetic_order": "none"}, "notes_on_the_results": {"notes": ["Every transition is moved up by 0.36 eV, which makes the least direct gap 0.94 eV, as in HSE06. The band gap in HSE06 is 0.30 eV, and without phonons nothing is absorbed between the two.", "The transition across r²SCAN+rVV10's least direct gap, at Γ, is forbidden or nearly so: its Kane energy 2|p|²/m is under 0.01 eV. The first transition at that point whose mean Kane energy is 1 eV or more lies 0.11 eV higher.", "Some polarisation reaches 1 per μm at 1.07 eV, and at 2.03 eV all of them do, a spread of 0.97 eV. By axis, it is first reached at 1.07 eV across c and 2.03 eV along c.", "Up to 8 eV, the mean ε₂, smoothed by 0.1 eV, has a peak of 28 at 2.8 eV.", "Light of 589 nm lies above the direct gap, so the index there is the real part of a complex one, which we haven't tested and which can change fast with the wavelength. The mean index rises by 0.8297 from 656 to 486 nm, for an Abbe number of 4.4, which doesn't count, since the crystal absorbs at or near those wavelengths.", "Sunlight (AM1.5G) offers 69.0 mA/cm² above the band gap of 0.30 eV, of which a film 500 nm thick on a mirror, with no reflection at its front, absorbs 44.0 by direct transitions. With only the radiative loss of a perfect absorber with that gap, a film's efficiency would be 2.8%. With so indirect a gap a real film also absorbs with a phonon's help, as silicon does, and could be far more efficient.", "Spin–orbit coupling, which is left out, narrows the least direct gap by 0.21 eV, and may move the onsets by as much. A solar cell's efficiency could be far from this one.", "The remaining notes are on the crystal's structure and ground state.", "In r²SCAN+rVV10, a gap as narrow as this crystal's is often half the real one, or less."]}, "run_times": {"this_property": ["HSE06 single point (6 atoms, 144 k-points): 19 s on 16 vCPUs (AMD EPYC).", "HSE06 single point with band energies (6 atoms, 144 k-points, bands at 4 k-points): 26 s on 16 vCPUs (AMD EPYC).", "r²SCAN+rVV10 single point with independent-particle optics (6 atoms, 450 k-points, 84 bands, k·p interpolation between the k-points): 53 s on 4 vCPUs (AMD EPYC).", "r²SCAN+rVV10 single point with independent-particle optics (6 atoms, 450 k-points, 1 k-point for the optics, 20 empty bands): 25 s on 4 vCPUs (AMD EPYC).", "Together these used 17 vCPU-minutes."]}}